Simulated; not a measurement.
{"formula": "CuInGa", "space_group": "Pmmm", "property": "relaxed structure and formation energy", "method": {"name": "r²SCAN", "program": "dft", "known_error": "On alloys and other crystals with few anions or none in our tests, it missed measured formation enthalpies by 0.05 eV per atom and volumes by 1.5% on average. Its competing phases and elements may have used any of our builds. Put on one zero, their energies agreed within 0.13 meV per atom in nine of ten, but about one magnetic run in fifty ended in another state."}, "notes": ["A learned potential took the relaxation's first steps, and DFT finished it. No distortion of lower symmetry was looked for, except any that an order of spins or orbitals brings, so the crystal may be unstable against one.", "The hull is built from a list of measured and predicted phases of these elements, in the same method. Most of those were relaxed by a learned potential and then loosely by DFT, which in a few left the potential's cell as it was.", "In our tests the cohesive energies of 22 transition metals missed by 0.4 eV per atom on average, and a compound carries its elements' errors in proportion.", "The states at the Fermi level are averaged over about 0.1 eV.", "The formation energy is relative to fcc Cu, tetragonal In and α-Ga.", "Our list of phases has no other structure of this formula, so none was compared."], "values": {"formation_energy_eV_per_atom": -0.025, "energy_above_hull_meV_per_atom": 64, "cohesive_energy_eV_per_atom": 3.07, "band_gap_eV": 0.0, "states_at_fermi_level_per_eV_per_atom": 0.27, "unenhanced_sommerfeld_coefficient_mJ_per_K2_per_mol_of_atoms": 0.64, "density_g_per_cm3": 7.67, "volume_Å3_per_atom": 17.9, "magnetic_order": "none", "dimensions_of_bonding": 3, "is_polar": false, "nearest_neighbours_Å": {"Cu–Cu": 2.53, "Ga–Ga": 2.54, "Cu–In": 2.8}, "neighbours": {"Cu": "3 Cu (1 at 2.53 and 2 at 2.95 Å), 4 Ga at 2.59 Å and 4 In at 2.80 Å", "In": "4 Cu at 2.80 Å, 4 In (1 at 2.84, 2 at 2.95 and 1 at 3.12 Å) and 2 Ga at 3.06 Å", "Ga": "3 Ga (1 at 2.54 and 2 at 2.95 Å), 4 Cu at 2.59 Å and 2 In at 3.06 Å"}, "lowest_mixture_of_other_formulas": [{"formula": "CuGa2", "space_group": "Fm-3m", "share_of_atoms": 0.5, "formation_energy_eV_per_atom": -0.099, "structure_is_by_analogy": true}, {"formula": "CuIn2", "space_group": "Fm-3m", "share_of_atoms": 0.5, "formation_energy_eV_per_atom": -0.078, "structure_is_by_analogy": true}], "energy_above_that_mixture_meV_per_atom": 64}, "structure": {"cell": {"a": 2.949, "b": 5.957, "c": 6.114}, "sites": [["Cu", "2q", 0, 0, 0.2928], ["In", "2o", 0.5, 0.2619, 0], ["Ga", "2p", 0.5, 0.2868, 0.5]], "relaxed_in": "r²SCAN", "before_relaxation": {"source": "a calculated one from the Alexandria database", "space_group": "Pmmm", "cell": {"a": 3.029, "b": 6.051, "c": 6.134}, "sites": [["Cu", "2q", 0, 0, 0.2905], ["In", "2o", 0.5, 0.2632, 0], ["Ga", "2p", 0.5, 0.2854, 0.5]]}}, "notes_on_the_results": {"notes": ["The CuGa₂ in the mixture lies 21 meV per atom below a measured form, which is in space group P4/mmm (COD 1524302).", "No lower state came from starting with parallel spins."]}, "run_times": {"relaxation_and_ground_state": ["The learned potential PET-MAD, first guess at the structure, which DFT may not use (6 atoms): 14 s on 4 vCPUs (AMD EPYC).", "r²SCAN single point, 5 runs (6 atoms): from 8 s (300 k-points, light settings) to 19 s (792 k-points) on 4 vCPUs (Intel Xeon), summing to 67 s.", "r²SCAN relaxation (6 atoms, 350 k-points, 5 steps): 26 s on 4 vCPUs (Intel Xeon).", "r²SCAN relaxation (6 atoms, 792 k-points, 5 steps): 10 s on 16 vCPUs (Intel Xeon).", "r²SCAN single point with band energies (6 atoms, 400 k-points, bands at 354 k-points): 8 s on 16 vCPUs (Intel Xeon).", "Together these used 12 vCPU-minutes."]}}